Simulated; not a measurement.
{"material": "amorphous SiO₂/largely crystalline HfO₂ with an oxide layer of Po, at 10.9×10¹⁴ cations/cm²", "family": "thinner and thicker dipole layers between amorphous silica and largely crystalline hafnia", "design": {"dopant": "Po", "codopant": null, "share": 50, "cations": 12}, "added_cations_1e14_per_cm2": {"Po": 10.88}, "method": "Learned potentials made this structure. NEP89 quenched the two films, and PET-MAD relaxed them, and then, with every mass set to 25 u, melted the middle of the stack at 5000 K, held it at 3200 K for 4.5 ps, cooled it to 1400 K in 9 ps and then to 100 K, and relaxed it. r²SCAN at 500 eV (PAW, Γ point, dipole correction) then relaxed it for up to 12 steps, towards 0.12 eV/Å. Atoms tagged 0 stayed where the potentials put them, and those tagged 2 moved as one body. The undoped stacks' and crystalline oxides' values were calculated beforehand in the DFT code, with the same PAW files. A threshold shift is the vacuum step of a blank, which is the same stack with a layer of HfO₂, less this stack's. The blank's layer has as many cations as this one. What HSE06 adds to the blank is taken from a blank with eight. No cell was tested for whether bonds still join the silica to the hafnia.", "check_against_measurements": "At this dose the method failed its check. With La, Al and Y, mean shifts from the blank were 0.37 V off, where predicting no shift gives 0.29, though the three came out in the measured order. From the stack with no layer, which wasn't the check's zero, they were 0.20 V off. The measured values were interpolated or scaled from other doses, and the other elements and quantities are unchecked at this one. No measured shift was compared for Po.", "limits": "There is no silicon channel, gate metal or fixed charge, and the layer was put at the interface by hand. The potentials have no explicit long-range electrostatics. PET-MAD's energies favour large dipoles more than r²SCAN's do, so it probably exaggerates differences between layers. The slab's free faces can set its gap. The melt's height is fixed by an assumed volume for each oxide, which the added thickness mostly repeats.", "note": "This is one small glass. Its step scatters from glass to glass by 0.6 to 1.2 V, depending on the layer, so only the mean of many is a prediction. A state's shares are as the DFT code divides it among the atoms, and another division would give other shares.", "zero_of_the_shifts": "The blank only adds HfO₂ to HfO₂, which should shift nothing, yet its vacuum step lies 0.41 ± 0.05 V from that of the stack with no layer, for an unknown cause. So the zero of these shifts is unsure by about that much, and those from the blank were mostly more negative than the measured ones.", "threshold_shift_of_all_cells_V": {"mean": -0.994, "standard_error": 0.062, "cells": 125, "mean_from_the_stack_with_no_layer": -0.578}, "r2SCAN": {"vacuum_step_hafnia_less_silica_eV": -0.816, "slab_gap_eV": 3.033, "highest_filled_state_shares": {"Si": 0.0, "O": 0.95, "Hf": 0.04, "Po": 0.01}, "lowest_empty_state_shares": {"Si": 0.01, "O": 0.46, "Hf": 0.01, "Po": 0.52}, "threshold_shift_V": -0.904, "largest_force_left_eV_per_angstrom": 0.085, "dopants": {"Po": {"effective_coordination_number": 4.11, "oxygen_bond_angstrom": 2.125, "share_of_its_oxygens_on_Si": 0.44, "share_of_its_oxygens_on_Hf": 0.38}}, "Si_O_Si_bridges": 37, "oxygens_on_one_Si": 22, "O_O_bonds": 0}, "structure_from_the_learned_potentials": {"cell_angstrom": [10.5, 10.5, 31.0], "elements": "Si O O Si Si O O O O Si O O O Si O Si O Si O O O O Si O Si Si Si Si O O Si O O O Si Si Si Si O O O O Si O O O Si O O O O O O O O Si O O O O O O O O O Si O Si O Si O Si O O O Hf O O Hf O Hf Hf Hf O O Hf Hf O Hf O O O Hf O Hf O O O O O Hf Hf O O Hf O Hf O O O O O O Hf Hf O O Hf O O O O O Hf O Hf O O O Hf O Hf O O O Hf Hf O O Hf O O O O O O Po Po O Po O Po O O O O Po Po Po O O O O O Po O Po O O O O Po O Po Po O O O O O", "tags": "011110101110101011011100011100110011010010000101001111111101111000100001212211212121211222211211112122212211112111122122121122222212211212112121111111111111111111111111111111111111", "positions_angstrom": [[6.169, 8.598, 8.419], [7.869, 9.625, 14.824], [9.552, 3.179, 9.599], [9.562, 1.009, 11.746], [7.701, 7.974, 18.99], [3.147, 6.063, 6.66], [4.07, 5.258, 10.29], [7.966, 6.501, 5.916], [5.43, 7.773, 9.679], [9.773, 6.746, 11.613], [1.566, 9.449, 12.927], [3.481, 0.656, 8.079], [8.837, 9.105, 19.003], [1.668, 5.991, 7.35], [6.758, 6.464, 15.12], [1.436, 3.488, 6.051], [3.444, 7.925, 12.373], [9.38, 10.079, 14.432], [7.749, 8.847, 8.61], [10.277, 8.839, 15.12], [5.366, 1.003, 10.083], [2.31, 8.929, 10.273], [9.06, 3.06, 6.396], [9.16, 4.525, 7.041], [2.323, 1.757, 8.267], [1.207, 3.075, 12.762], [5.419, 6.282, 10.459], [1.259, 7.822, 9.747], [2.502, 4.258, 5.038], [5.231, 5.897, 5.26], [9.018, 8.047, 9.18], [5.584, 6.6, 12.042], [0.892, 1.212, 8.789], [1.892, 6.64, 8.83], [4.706, 1.326, 11.514], [7.794, 3.822, 17.264], [6.396, 6.218, 6.404], [2.74, 9.261, 11.796], [6.425, 4.864, 7.341], [9.197, 1.808, 7.43], [9.216, 5.195, 11.608], [5.918, 7.503, 7.259], [6.14, 3.351, 6.764], [2.119, 2.193, 6.715], [5.834, 2.175, 7.834], [2.895, 2.962, 9.254], [3.899, 4.96, 5.687], [3.541, 0.184, 11.742], [10.445, 3.09, 5.456], [4.702, 3.563, 6.015], [4.096, 6.11, 14.217], [9.43, 10.256, 12.787], [0.748, 6.947, 11.008], [1.949, 3.977, 11.579], [5.274, 8.529, 13.995], [3.262, 3.851, 10.61], [6.74, 5.471, 10.027], [9.375, 0.67, 10.133], [7.493, 2.953, 5.881], [5.597, 1.213, 12.854], [8.759, 7.659, 10.738], [0.029, 8.671, 9.095], [8.913, 4.565, 18.21], [9.209, 6.753, 8.248], [0.376, 6.528, 6.429], [5.028, 0.92, 8.498], [8.301, 1.977, 12.101], [9.854, 1.72, 8.912], [5.696, 10.062, 7.998], [9.309, 6.097, 6.799], [1.32, 4.409, 7.41], [4.679, 7.234, 13.217], [7.291, 10.297, 24.145], [7.49, 3.802, 20.496], [2.037, 2.562, 25.91], [5.541, 3.933, 24.435], [7.515, 7.471, 17.493], [9.087, 1.202, 22.167], [3.793, 6.517, 25.538], [5.545, 10.48, 18.441], [2.041, 3.932, 24.437], [5.452, 10.303, 20.55], [9.04, 9.184, 24.438], [4.65, 6.932, 16.876], [5.544, 5.372, 25.961], [7.277, 2.172, 21.821], [0.29, 7.49, 21.856], [7.29, 7.772, 23.953], [0.293, 6.518, 25.538], [0.288, 7.77, 23.953], [9.041, 7.813, 25.911], [3.773, 8.917, 20.369], [2.031, 10.24, 20.666], [5.543, 0.122, 25.96], [1.884, 4.945, 20.432], [7.942, 6.623, 19.948], [9.028, 6.352, 22.152], [9.111, 3.695, 22.346], [2.038, 7.812, 25.913], [2.01, 1.164, 22.173], [2.04, 9.182, 24.439], [7.293, 6.518, 25.537], [3.786, 7.77, 23.954], [8.902, 8.9, 22.197], [0.291, 1.269, 25.535], [0.291, 10.296, 24.147], [0.299, 2.32, 21.864], [5.469, 3.68, 22.117], [2.011, 3.708, 22.273], [2.566, 1.446, 16.264], [0.287, 2.52, 23.951], [3.229, 6.476, 19.627], [0.414, 8.916, 20.536], [5.082, 5.191, 15.765], [7.191, 7.494, 21.823], [9.041, 0.122, 25.961], [3.784, 2.52, 23.952], [9.121, 4.942, 20.657], [0.293, 5.048, 24.148], [2.042, 0.121, 25.962], [0.218, 6.251, 20.12], [5.538, 2.563, 25.906], [2.12, 8.89, 22.351], [3.78, 7.535, 21.81], [2.044, 5.37, 25.962], [3.791, 1.269, 25.536], [9.038, 2.563, 25.907], [3.791, 5.047, 24.148], [5.539, 7.813, 25.909], [9.041, 3.934, 24.435], [5.482, 3.378, 14.908], [7.292, 1.27, 25.534], [3.79, 10.296, 24.148], [2.086, 10.04, 18.553], [5.5, 1.149, 22.152], [5.54, 9.184, 24.437], [3.744, 2.31, 21.81], [7.286, 2.522, 23.95], [0.25, 3.716, 20.382], [9.242, 10.227, 20.651], [9.042, 5.372, 25.961], [3.695, 0.908, 20.357], [7.292, 5.049, 24.145], [3.521, 4.163, 16.656], [5.247, 0.648, 15.644], [9.966, 7.047, 13.194], [6.971, 2.289, 14.097], [1.453, 7.976, 14.458], [7.378, 0.579, 20.501], [5.529, 4.525, 20.093], [5.561, 8.895, 22.308], [9.042, 5.214, 14.218], [9.963, 0.878, 15.175], [3.517, 3.782, 20.27], [0.316, 0.936, 20.28], [4.262, 2.871, 11.446], [0.889, 0.3, 17.03], [7.87, 3.827, 10.838], [10.358, 6.32, 17.698], [7.437, 2.21, 17.489], [2.062, 6.349, 21.93], [2.286, 2.555, 13.872], [2.479, 9.501, 15.553], [0.454, 1.829, 12.012], [3.343, 7.916, 18.124], [10.494, 5.758, 15.697], [3.521, 0.677, 14.569], [8.321, 3.798, 15.69], [5.493, 6.367, 21.702], [5.614, 2.482, 19.69], [0.729, 2.25, 17.692], [6.447, 8.389, 15.779], [6.319, 4.526, 17.408], [5.386, 1.805, 17.668], [1.628, 3.575, 16.319], [0.138, 3.962, 13.66], [1.27, 4.887, 18.078], [6.548, 8.523, 20.037], [1.618, 7.441, 17.044], [7.276, 4.043, 13.007]]}, "structure_after_r2SCAN": {"cell_angstrom": [10.5, 10.5, 31.0], "elements": "Si O O Si Si O O O O Si O O O Si O Si O Si O O O O Si O Si Si Si Si O O Si O O O Si Si Si Si O O O O Si O O O Si O O O O O O O O Si O O O O O O O O O Si O Si O Si O Si O O O Hf O O Hf O Hf Hf Hf O O Hf Hf O Hf O O O Hf O Hf O O O O O Hf Hf O O Hf O Hf O O O O O O Hf Hf O O Hf O O O O O Hf O Hf O O O Hf O Hf O O O Hf Hf O O Hf O O O O O O Po Po O Po O Po O O O O Po Po Po O O O O O Po O Po O O O O Po O Po Po O O O O O", "tags": "011110101110101011011100011100110011010010000101001111111101111000100001212211212121211222211211112122212211112111122122121122222212211212112121111111111111111111111111111111111111", "positions_angstrom": [[6.169, 8.598, 8.419], [7.824, 9.709, 14.704], [9.57, 3.186, 9.575], [9.523, 1.06, 11.694], [7.586, 8.286, 18.734], [3.147, 6.063, 6.66], [4.046, 5.303, 10.214], [7.966, 6.501, 5.916], [5.429, 7.789, 9.676], [9.808, 6.842, 11.574], [1.572, 9.549, 12.814], [3.481, 0.656, 8.079], [8.682, 9.46, 18.702], [1.668, 5.991, 7.35], [6.656, 6.636, 14.949], [1.436, 3.488, 6.051], [3.412, 7.989, 12.171], [9.328, 10.186, 14.344], [7.749, 8.847, 8.61], [10.31, 9.028, 15.044], [5.397, 1.034, 10.07], [2.299, 9.053, 10.141], [9.06, 3.06, 6.396], [9.16, 4.525, 7.041], [2.323, 1.757, 8.267], [1.18, 3.143, 12.652], [5.406, 6.288, 10.421], [1.277, 7.887, 9.677], [2.502, 4.258, 5.038], [5.231, 5.897, 5.26], [9.032, 8.07, 9.142], [5.546, 6.588, 12.012], [0.892, 1.212, 8.789], [1.892, 6.64, 8.83], [4.713, 1.407, 11.471], [7.716, 4.04, 17.15], [6.396, 6.218, 6.404], [2.727, 9.358, 11.67], [6.425, 4.864, 7.341], [9.197, 1.808, 7.43], [9.294, 5.281, 11.519], [5.918, 7.503, 7.259], [6.14, 3.351, 6.764], [2.119, 2.193, 6.715], [5.834, 2.175, 7.834], [2.906, 2.98, 9.208], [3.899, 4.96, 5.687], [3.537, 0.276, 11.688], [10.445, 3.09, 5.456], [4.702, 3.563, 6.015], [3.949, 6.334, 14.155], [9.436, 10.288, 12.706], [0.787, 7.093, 11.0], [1.914, 4.044, 11.47], [5.222, 8.688, 13.773], [3.247, 3.902, 10.536], [6.709, 5.45, 10.001], [9.338, 0.671, 10.098], [7.493, 2.953, 5.881], [5.604, 1.34, 12.805], [8.776, 7.731, 10.708], [0.033, 8.698, 9.008], [8.83, 4.815, 18.071], [9.209, 6.753, 8.248], [0.376, 6.528, 6.429], [5.028, 0.92, 8.498], [8.281, 2.035, 12.057], [9.854, 1.72, 8.912], [5.696, 10.062, 7.998], [9.309, 6.097, 6.799], [1.32, 4.409, 7.41], [4.616, 7.353, 13.084], [7.117, 10.611, 23.873], [7.294, 4.168, 20.256], [1.864, 2.876, 25.639], [5.368, 4.247, 24.164], [7.467, 7.738, 17.239], [8.919, 1.5, 21.887], [3.619, 6.83, 25.266], [5.369, 10.711, 18.227], [1.867, 4.246, 24.166], [5.298, 10.578, 20.344], [8.866, 9.497, 24.166], [4.591, 7.161, 16.78], [5.37, 5.685, 25.69], [7.095, 2.491, 21.552], [0.121, 7.79, 21.613], [7.116, 8.085, 23.682], [0.119, 6.832, 25.266], [0.114, 8.084, 23.682], [8.867, 8.127, 25.64], [3.621, 9.18, 20.102], [1.866, 10.524, 20.429], [5.369, 0.435, 25.689], [1.754, 5.222, 20.22], [7.849, 6.949, 19.687], [8.885, 6.638, 21.893], [8.936, 3.981, 22.066], [1.864, 8.125, 25.642], [1.842, 1.466, 21.903], [1.866, 9.496, 24.168], [7.119, 6.832, 25.266], [3.612, 8.084, 23.683], [8.709, 9.194, 21.917], [0.117, 1.583, 25.264], [0.117, 10.61, 23.876], [0.132, 2.611, 21.608], [5.288, 4.0, 21.875], [1.861, 4.009, 22.004], [2.424, 1.587, 16.117], [0.113, 2.834, 23.68], [3.13, 6.753, 19.433], [0.228, 9.208, 20.285], [5.022, 5.419, 15.674], [7.051, 7.79, 21.573], [8.867, 0.435, 25.69], [3.611, 2.834, 23.68], [8.971, 5.219, 20.402], [0.119, 5.361, 23.877], [1.868, 0.434, 25.69], [0.089, 6.551, 19.818], [5.364, 2.877, 25.635], [1.964, 9.187, 22.069], [3.614, 7.811, 21.569], [1.87, 5.684, 25.691], [3.618, 1.583, 25.264], [8.864, 2.877, 25.636], [3.618, 5.36, 23.876], [5.365, 8.126, 25.638], [8.868, 4.248, 24.164], [5.463, 3.632, 14.782], [7.118, 1.583, 25.263], [3.616, 10.61, 23.876], [1.944, 10.252, 18.327], [5.337, 1.447, 21.917], [5.367, 9.498, 24.165], [3.59, 2.599, 21.548], [7.113, 2.836, 23.679], [0.107, 4.02, 20.143], [9.067, 10.536, 20.4], [8.868, 5.685, 25.69], [3.54, 1.177, 20.106], [7.118, 5.362, 23.874], [3.462, 4.36, 16.563], [5.172, 0.944, 15.51], [9.941, 7.149, 13.152], [6.898, 2.435, 14.069], [1.456, 8.135, 14.365], [7.2, 0.883, 20.244], [5.347, 4.85, 19.889], [5.397, 9.176, 22.028], [9.037, 5.301, 14.087], [9.812, 1.045, 15.062], [3.365, 4.055, 19.987], [0.154, 1.225, 19.99], [4.258, 2.948, 11.386], [0.712, 0.64, 16.932], [7.934, 3.891, 10.798], [10.275, 6.583, 17.556], [7.327, 2.433, 17.37], [1.877, 6.65, 21.698], [2.284, 2.635, 13.727], [2.574, 9.556, 15.389], [0.418, 1.888, 11.932], [3.247, 8.224, 17.957], [10.455, 5.851, 15.591], [3.429, 0.822, 14.471], [8.272, 3.972, 15.594], [5.345, 6.651, 21.403], [5.478, 2.766, 19.538], [0.64, 2.577, 17.552], [6.324, 8.558, 15.59], [6.254, 4.77, 17.283], [5.276, 2.065, 17.554], [1.551, 3.887, 16.205], [0.133, 4.041, 13.57], [1.204, 5.158, 17.903], [6.403, 8.804, 19.76], [1.514, 7.656, 16.909], [7.331, 4.134, 12.932]]}, "run_times": ["melt and quench of 2 cells with the learned potential PET-MAD, 64 runs (180 atoms): 2,282 to 5,614 s each on 4 vCPUs (AMD EPYC, Intel Xeon).", "r²SCAN relaxation, 125 runs (180 atoms): 620 to 2,383 s each on 16 vCPUs (AMD EPYC, Intel Xeon).", "HSE06 single point, 4 runs (180 atoms): 995 to 1,113 s each on 16 vCPUs (AMD EPYC)."]}